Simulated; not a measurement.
{"formula": "KRuF6", "space_group": "R-3m", "property": "dielectric response", "method": {"name": "r²SCAN finite displacements for the vibrations and the Born charges, by forces and Berry phases, and HSE06 perturbation theory for the electronic permittivity, at 0 K, in its magnetic order", "program": "dft", "known_error": "In our tests of this method on magnetic insulators in which HSE06 gave a value, most of them with a U, the electronic permittivity was typically 5% from the measured one (12 crystals, whose mean errors reached 10%), and the static one typically 7% (15, many measured at room temperature, whose mean errors reached 21%), but no tested crystal had a moment on a 4d or 5d metal."}, "notes": ["Perturbation theory here doesn't take r²SCAN with spin, so the electronic permittivity is HSE06's, on the same structure.", "The indices and the reflectance, at normal incidence, hold well below the gap and above the vibrations, and the polarisability is by Clausius and Mossotti's relation. A single permittivity is a mean over directions, and the single index and the reflectance follow from the mean electronic permittivity. The principal indices are listed lowest first, and the birefringence is their spread.", "Tensors have x along a and y in the plane of a and b, and a Born tensor is that of the atom at its site's listed position, with a row for each direction of the field.", "The listed frequencies are harmonic, at Γ and transverse, with each degenerate set given once, and a negative one is imaginary. Stability away from Γ wasn't calculated.", "The remaining notes are on the crystal's structure and ground state.", "r²SCAN can choose the wrong magnetic order, or give one to a crystal that really has none."], "caution": "Some of these results are doubtful; see the notes after them.", "values": {"static_permittivity": null, "electronic_permittivity": 2.31, "ionic_permittivity": null, "refractive_index": 1.52, "principal_refractive_indices": [1.511, 1.511, 1.539], "birefringence": 0.029, "reflectance_below_the_gap": 0.043, "electronic_polarisability_Å3_per_formula_unit": 8.66, "static_permittivity_tensor": null, "electronic_permittivity_tensor": [[2.28, 0, 0], [0, 2.28, 0], [0, 0, 2.37]], "born_charges_e": [{"site": "K", "mean": 1.33, "tensor": [[1.32, 0, 0], [0, 1.32, 0], [0, 0, 1.37]]}, {"site": "Ru", "mean": 4.2, "tensor": [[4.08, 0, 0], [0, 4.08, 0], [0, 0, 4.44]]}, {"site": "F", "mean": -0.92, "tensor": [[-1.12, 0.38, -0.56], [0.38, -0.68, 0.32], [-0.56, 0.32, -0.97]]}], "infrared_active_frequencies_cm-1": [95, 111, 211, 267, 289, 636, 640], "permittivity_that_each_adds": null, "other_optical_frequencies_cm-1": [-42, 82, 223, 256, 264, 582, 656], "highest_polar_longitudinal_frequency_cm-1": 712}, "structure": {"cell": {"a": 7.52, "c": 7.303}, "sites": [["K", "3a", 0, 0, 0], ["Ru", "3b", 0, 0, 0.5], ["F", "18h", 0.1155, 0.8845, 0.6515]], "relaxed_in": "r²SCAN", "starting_structure": "a calculated one from the Materials Project"}, "ground_state": {"method": "r²SCAN", "program": "dft", "energy_above_hull_meV_per_atom": 0, "magnetic_order": "antiferromagnetic"}, "notes_on_the_results": {"notes": ["The static permittivity is too unsure to count as a result. A vibration at Γ is imaginary, at 42i cm⁻¹, so in r²SCAN the crystal would distort, unless zero-point motion or heat holds it. The ions' response holds only at a minimum. Moving the atoms along the vibration at 42i cm⁻¹ would lower the space group to R-3. As calculated, the static permittivity would be 5.58 in the plane of a and b and 5.70 along c, with a mean of 5.62.", "The lowest optical vibration's kinetic energy is 100% F, and the highest one's 100% F.", "The structure's symmetry forbids piezoelectricity.", "For comparison, the crystal was relaxed again and calculated wholly in PBEsol, with a U of 3.5 eV on Ru. Its volume there is 3.2% larger. Its gap on the k-mesh is then 2.39 eV. That gives a mean electronic permittivity of 2.44 and a static one of 7.62, with the lowest vibration at 24i cm⁻¹. That relaxation, and any run in PBEsol with phonons or Berry phases, count in this record's times, but not in its values.", "The remaining notes are on the crystal's structure and ground state.", "Without a U, the gap in r²SCAN of a compound with moments on an open d shell can be several times too narrow.", "The ground state leaves out spin–orbit coupling, which is strong on Ru, and can change or remove the moments, and with them the order and any gap."]}, "run_times": {"this_property": ["r²SCAN finite-difference Γ-point phonons with their ground state (16 atoms, 4×4×4 k-mesh, spin-polarised): 72 s on 16 vCPUs (AMD EPYC).", "r²SCAN single point with Berry-phase polarisation (16 atoms, 5×5×5 k-mesh, spin-polarised): 15 s on 4 vCPUs (AMD EPYC).", "r²SCAN single point with Berry-phase polarisation, 6 runs (16 atoms, 5×5×5 k-mesh, spin-polarised): 14 to 23 s each on 16 vCPUs (AMD EPYC), summing to 1.7 min.", "HSE06 single point (16 atoms, 3×3×3 k-mesh, spin-polarised): 18 s on 16 vCPUs (AMD EPYC).", "HSE06 DFPT permittivity and Born charges with their ground state (16 atoms, 3×3×3 k-mesh, further k-points of its own for the field's response, spin-polarised): 1.7 min on 32 vCPUs (AMD EPYC).", "PBEsol+U single point, 2 runs (16 atoms, spin-polarised): 5 s (50 k-points) and 8 s (175 k-points) on 4 vCPUs.", "PBEsol+U relaxation (16 atoms, 50 k-points, spin-polarised, 5 steps): 15 s on 4 vCPUs (Intel Xeon Platinum 8488C).", "PBEsol+U single point with band energies, 2 runs (16 atoms, 175 k-points, spin-polarised): 14 s (bands at 37 k-points) and 31 s (bands at 31 k-points) on 4 vCPUs (Intel Xeon).", "PBEsol+U DFPT Γ-point phonons, permittivity and Born charges with their ground state (16 atoms, 4×4×4 k-mesh, further k-points of its own for the field's response, spin-polarised): 51 s on 16 vCPUs (AMD EPYC).", "Together these used 2.1 vCPU-hours."]}}